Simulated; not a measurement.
{"molecule": "SeO2(OH)2", "what": "The cross section and rate for the ionisation of dihydroxodioxoselenium by electrons, with its polarisability, in the gas", "formula": "H2O4Se", "ligands": {"OH": "hydroxo"}, "about": "Each species is calculated as one molecule in vacuum, in its lowest form found. Molecules are chosen to fill series, and some have never been made.", "series": ["The ions of MO2(OH)2, in the gas", "The ions of SeO2X2, in the gas", "The ions of SeOₙ(OH)2, in the gas", "The ions of SeO2(OH)ₙ, in the gas"], "method": {"structure": "The lowest form found of the neutral, a singlet, from starts that the learned potential OrbMol-v2 proposed. It was relaxed in ωB97X-D3(BJ), in PySCF.", "cross_section": "The binary-encounter-Bethe (BEB) model of Kim and Rudd (Phys. Rev. A 50, 3954), a formula with no fitted constant, on the binding and kinetic energies of Hartree–Fock orbitals from PySCF 2.15.1. Those are in def2-TZVP. The level with the largest share (99%) of the orbital that ωB97X-D3(BJ)'s ion lacks is moved to ωB97M-V's vertical ionisation energy, as is any that lies above that, and the others keep Hartree–Fock's energies, which are often too deep. The rates depend strongly on those levels, so they're rougher than the peak. It's the total over all the ions that a collision gives, but leaves out excitation followed by autoionisation. Orbitals of like energies are listed together. Atoms beyond Ne have that basis uncontracted, and SBKJC core potentials, after Huo and Kim (Chem. Phys. Lett. 319, 576). Ionisation from those cores is left out.", "on_G₀W₀'s_levels": "The same sum, on ωB97X-D3(BJ)'s orbitals in that basis, with their binding energies from PySCF's G₀W₀ (density-fitted, by analytic continuation), and with no level moved. Each estimates a band of the photoelectron spectrum, without spin–orbit coupling, though beyond about 20 eV a real band often breaks up into satellites. Levels that DFT puts deeper than 40 eV only keep DFT's energies, and are marked so. A level's make-up is Löwdin's, in the free atoms' orbitals.", "dipole_and_polarisability": "ωB97M-V without its VV10 term, in PySCF, with all electrons in x2c-TZVPPall and diffuse functions. The polarisability is the electronic part alone, from the dipole in small static fields."}, "checks_against_measurements": ["On 13 measured peak cross sections of main-group molecules (etchants, CO2 and halides of Si, Ga, Ge and Sn), BEB on Hartree–Fock's levels is off by a mean of 1.54 Å² (20.6%), and it misses the limits that were set beforehand (20% in values, 50% in their differences, and 85% of those with the right sign). Its mean signed error is -9.8%, and its largest is 3.71 Å². Its differences between related molecules are 38% off, and 10 of the 11 that are clearly not zero have the right sign. On those 13, BEB on G₀W₀'s levels is off by 22.7%, and misses the limits too. On 7 more (alcohols, oxides of nitrogen and C2H2), which are too few to judge, the two are off by 12.5% and 20.6%, or 16.1% and 19.5% with a rough value for SiMe4.", "The rates, and the cross sections away from the peak, aren't checked.", "On 240 measured photoelectron bands up to 20 eV, of 50 small closed-shell molecules with no metal (matched in order), G₀W₀ is off by a mean of 0.24 eV (1.6%) and at most 1.0 eV, which passes the limit of 3% that was set beforehand. On 58 measured first bands of closed shells, many with heavy atoms, G₀W₀ is off by a mean of 0.15 eV (1.3%) and at most 0.5 eV, which passes the limit of 3% that was set beforehand. Radicals' aren't checked.", "On 16 measured polarisabilities (of hydrides, halides, three metallocenes and OsO4), ωB97M-V is off by a mean of 0.31 Å³ (3.6%), which passes the limit of 6% that was set beforehand, as do its trends. It had no case like this one, so this counts as unchecked."], "vertical_ionisation_energy_eV": {"ωB97M-V": 12.09, "PBE0-D3(BJ)": 11.85, "r²SCAN-D4": 11.65, "B2GP-PLYP-D3(BJ)": 12.22, "CCSD(T)": 12.15}, "Hartree–Fock_orbitals_[binding_eV,kinetic_eV,electrons]": [[13.8, 62.4, 2, "moved to the ionisation energy"], [14.2, 61.6, 4], [14.6, 59.8, 2], [15.7, 64.3, 2], [16.6, 58.5, 4], [18.4, 54.3, 2], [19.1, 52.1, 2], [19.9, 53.9, 2], [21.5, 47.3, 2], [25.1, 50.2, 2], [36.4, 72.1, 2], [37.3, 70.3, 2], [38.7, 72.4, 2], [40.9, 54.5, 2], [561.2, 794.6, 8]], "BEB_cross_section_Å²": {"15 eV": 0.234, "20 eV": 1.43, "30 eV": 4.06, "50 eV": 6.86, "70 eV": 7.96, "100 eV": 8.33, "200 eV": 7.31, "500 eV": 4.64, "1000 eV": 2.9}, "its_peak": {"eV": 100, "Å²": 8.33}, "BEB_rate_coefficient_for_Maxwellian_electrons_m³_per_s": {"kT = 2 eV": {"value": 4e-17, "with_the_methods'_highest_and_lowest_ionisation_energies": [3.9e-17, 4.7e-17]}, "kT = 3 eV": {"value": 5.4e-16, "with_the_methods'_highest_and_lowest_ionisation_energies": [5.3e-16, 5.9e-16]}, "kT = 5 eV": {"value": 5.3e-15, "with_the_methods'_highest_and_lowest_ionisation_energies": [5.3e-15, 5.6e-15]}, "kT = 10 eV": {"value": 3.9e-14, "with_the_methods'_highest_and_lowest_ionisation_energies": [3.8e-14, 3.9e-14]}}, "on_G₀W₀'s_levels": {"G₀W₀_levels_[binding_eV,kinetic_eV,electrons,make-up]": [[12.4, 63.5, 4, "98% O 2p"], [12.7, 65.0, 2, "97% O 2p"], [13.1, 60.7, 2, "95% O 2p"], [13.9, 64.2, 2, "98% O 2p"], [14.6, 59.3, 2, "98% O 2p"], [15.2, 60.8, 2, "78% O 2p"], [16.4, 56.0, 2, "76% O 2p"], [17.1, 53.6, 2, "69% O 2p"], [18.1, 55.6, 2, "63% O 2p"], [19.9, 47.6, 2, "67% O 2p"], [22.7, 53.4, 2, "43% O 2p, 25% O 2s"], [30.9, 72.4, 2, "72% O 2s, 23% Se 4p"], [31.9, 70.9, 2, "72% O 2s"], [33.3, 72.7, 2, "73% O 2s"], [35.3, 50.1, 2, "53% O 2s, 30% Se 4s"], [524.5, 793.9, 8, "100% O 1s", "DFT's"]], "BEB_cross_section_Å²": {"15 eV": 0.533, "20 eV": 2.24, "30 eV": 5.27, "50 eV": 8.37, "70 eV": 9.47, "100 eV": 9.76, "200 eV": 8.42, "500 eV": 5.27, "1000 eV": 3.28}, "its_peak": {"eV": 94, "Å²": 9.77}, "BEB_rate_coefficient_for_Maxwellian_electrons_m³_per_s": {"kT = 2 eV": 7.3e-17, "kT = 3 eV": 8.9e-16, "kT = 5 eV": 7.8e-15, "kT = 10 eV": 5.1e-14}, "agreement": "Its first level, at 12.27 eV, is 1% above ωB97M-V's vertical ionisation energy. Its peak is 17% above that on Hartree–Fock's levels, and its rate at kT = 3 eV is 64% above theirs."}, "in_ωB97M-V": {"dipole_moment_D": 2.74, "mean_polarisability_Å³": 6.48}, "atoms_in_ωB97X-D3(BJ)_Å": "Se 0.000 0.000 0.000; O 0.595 1.092 0.981; O -1.527 -0.145 -0.397; O 0.514 -1.547 0.581; H 1.241 -1.399 1.205; O 0.905 0.106 -1.471; H 0.332 -0.201 -2.190", "run_times": ["ωB97X-D3(BJ) relaxations of a neutral species, with its vibrations, and its single points in four functionals and with spin–orbit coupling, and its ions at that structure, its Hartree–Fock orbitals and its dipole in small fields, in PySCF (7 atoms): 582 s on 4 vCPUs (AMD EPYC).", "ωB97X-D3(BJ) single points of a neutral and its cation, with the neutral's Hartree–Fock orbitals and G0W0 levels, in PySCF (7 atoms): 58 s on 4 vCPUs (AMD EPYC)."]}